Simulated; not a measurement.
{"material": "β-In₀.₂₅Ga₁.₇₅O₃/β-Al₀.₇₅In₀.₂₅GaO₃ on β-Al₀.₇₅In₀.₂₅GaO₃(010)", "family": "junctions of β-Ga₂O₃'s alloys", "design": {"substrate": "beta-Al0.75In0.25GaO3", "face": "010", "first": "beta-In0.25Ga1.75O3", "second": "beta-Al0.75In0.25GaO3"}, "junction": "β-In₀.₂₅Ga₁.₇₅O₃/β-Al₀.₇₅In₀.₂₅GaO₃ on β-Al₀.₇₅In₀.₂₅GaO₃(010)", "structure": "β-gallia", "substrate": "β-Al₀.₇₅In₀.₂₅GaO₃", "face": "(010)", "method": {"program": "dft", "version": "0.2.0 for most permittivities and relaxations of superlattices", "settings": "PAW at 520 eV. Each layer is relaxed in r²SCAN as a strained bulk crystal. Its band edges are those of a dielectric-dependent hybrid, which is PBE0 with its share of exact exchange set once to the inverse of the layer's electronic permittivity in r²SCAN. r²SCAN adds the shifts from a finer k-mesh and from spin–orbit coupling. The potentials at the atoms of an r²SCAN superlattice line up the two layers, whose middles are held while the interfaces relax, and the barriers are the mean of its two interfaces'."}, "check_against_measurements": {"summary": "The barrier for electrons was compared with 10 measured junctions of β-(Al,Ga)₂O₃ on β-Ga₂O₃ (Bhuiyan et al., 2020, 2021 and 2023; Wakabayashi et al., 2018), each a valence offset from photoemission plus measured gaps, with up to 52% Al, which was rounded to eighths. Its mean error was 0.07 eV in a value and 0.12 eV in a change between two junctions, but nine of the ten come from one laboratory and are uncertain by 0.15 to 0.2 eV, and four are on (100), which isn't offered here since its calculated value depends by up to 0.2 eV on where the alloy's cell is cut. The barrier for holes, on which the type of alignment rests, failed its check, and the face's effect, alloys with In or more Al, other substrates and the gaps are unchecked.", "properties": {"barrier for electrons": {"bar": "met", "least_change_taken_as_resolved": "0.2 eV"}}, "failed": {"barrier for holes": "an error in a change of 0.133 eV, against a bar of 0.06 and 0.125 for predicting no change"}}, "warnings": "An alloy is one small ordered cell, the interfaces are undoped, and the atoms don't vibrate. Whether a layer could be grown, or would relax its strain, separate or take another structure, is untested.", "definitions": "The barrier for electrons is the second layer's conduction edge less the first's, and that for holes is the first's valence edge less the second's. Of the four methods, the last is the result, and the only one that the check against measurements speaks of. The substrate only sets the lattice in the plane. Strain is positive under tension, against a lattice that in an alloy is interpolated linearly between calculated ones.", "barriers_from_the_first_layer_into_the_second_eV": {"r²SCAN": {"electrons": 0.683, "holes": -0.208}, "HSE06": {"electrons": 0.643, "holes": -0.194}, "dielectric-dependent hybrid": {"electrons": 0.737, "holes": -0.03}, "that hybrid with spin–orbit coupling": {"electrons": 0.737, "holes": -0.03}}, "calculated_alignment": "between straddling and staggered, as one barrier is under 0.1 eV", "layers": [{"material": "β-In₀.₂₅Ga₁.₇₅O₃", "is_an_ordered_model_of_an_alloy": true, "strains_along_the_cell_vectors_in_the_plane_percent": [-1.21, -1.35], "principal_strains_in_the_plane_percent": [-1.41, -1.19], "strain_along_the_growth_percent": 0.89, "mean_bonds_A": {"In–O": 2.131, "Ga–O": 2.002, "Ga–O in tetrahedra": 1.84}, "electronic_permittivity_r2scan": 3.8, "share_of_exact_exchange": 0.263, "orbitals_of_the_edges_r2scan": {"valence": {"O 2p": 0.984, "Ga 3d": 0.011}, "conduction": {"O 2s": 0.313, "O 2p": 0.017, "In 5s": 0.104, "Ga 4s": 0.558, "Ga 4p": 0.007}}, "gap_eV": {"r²SCAN": 2.86, "HSE06": 3.993, "dielectric-dependent hybrid": 4.84, "that hybrid with spin–orbit coupling": 4.841}, "structure_before_relaxing_A": {"symbols": ["O", "O", "O", "O", "O", "O", "O", "O", "O", "O", "O", "O", "In", "Ga", "Ga", "Ga", "Ga", "Ga", "Ga", "Ga"], "cell": [[5.79, 0.0, 0.0], [-2.845791, 11.933369, 0.0], [0.0, 0.0, 3.110313]], "positions": [[0.167344, 1.969006, 0.0], [2.767448, 2.064473, 0.0], [0.076518, 5.918951, 0.0], [2.867691, 6.014418, 0.0], [0.176761, 9.868896, 0.0], [2.776865, 9.964363, 0.0], [4.290587, 0.047733, 1.555156], [1.599656, 3.902212, 1.555156], [4.19976, 3.997679, 1.555156], [-1.255551, 7.93569, 1.555156], [1.344553, 8.031157, 1.555156], [-1.346378, 11.885636, 1.555156], [3.004371, 4.057345, 0.0], [-0.060162, 7.876024, 0.0], [1.362733, 1.909339, 1.555156], [1.581476, 10.02403, 1.555156], [4.346929, 1.074003, 0.0], [-1.40272, 10.859366, 0.0], [0.020176, 4.892681, 1.555156], [2.924033, 7.040688, 1.555156]]}, "structure_after_relaxing_A": {"symbols": ["O", "O", "O", "O", "O", "O", "O", "O", "O", "O", "O", "O", "In", "Ga", "Ga", "Ga", "Ga", "Ga", "Ga", "Ga"], "cell": [[5.79, 0.0, 0.0], [-2.845791, 11.933369, 0.0], [0.0, 0.0, 3.113435]], "positions": [[0.127015, 1.851336, -0.0], [2.700373, 1.920582, -0.0], [0.121207, 5.982979, 0.0], [2.917779, 6.195144, 0.0], [0.18041, 9.886095, 0.0], [2.768353, 9.946341, -0.0], [4.282603, 0.005569, 1.556718], [1.505726, 3.837043, 1.556718], [4.364935, 3.972031, 1.556718], [-1.204676, 7.989321, 1.556718], [1.342751, 8.083759, 1.556718], [-1.394219, 11.82038, 1.556718], [2.998909, 4.07687, 0.0], [-0.032932, 7.91905, 0.0], [1.289533, 1.809584, 1.556718], [1.575054, 10.040787, 1.556718], [4.302573, 0.989665, -0.0], [-1.419101, 10.837299, -0.0], [0.059866, 4.989955, 1.556718], [2.95593, 7.179901, 1.556718]]}}, {"material": "β-Al₀.₇₅In₀.₂₅GaO₃", "is_an_ordered_model_of_an_alloy": true, "strains_along_the_cell_vectors_in_the_plane_percent": [0.0, 0.0], "principal_strains_in_the_plane_percent": [0.0, 0.0], "strain_along_the_growth_percent": -0.49, "mean_bonds_A": {"In–O": 2.13, "Al–O": 1.947, "Ga–O in tetrahedra": 1.844}, "electronic_permittivity_r2scan": 3.49, "share_of_exact_exchange": 0.287, "orbitals_of_the_edges_r2scan": {"valence": {"O 2p": 0.982, "Ga 3d": 0.01}, "conduction": {"O 2s": 0.294, "O 2p": 0.073, "In 5s": 0.153, "Al 3s": 0.122, "Ga 4s": 0.344, "Ga 4p": 0.009}}, "gap_eV": {"r²SCAN": 3.335, "HSE06": 4.442, "dielectric-dependent hybrid": 5.547, "that hybrid with spin–orbit coupling": 5.548}, "structure_before_relaxing_A": {"symbols": ["O", "O", "O", "O", "O", "O", "O", "O", "O", "O", "O", "O", "In", "Al", "Al", "Al", "Ga", "Ga", "Ga", "Ga"], "cell": [[5.79, 0.0, 0.0], [-2.845791, 11.933369, 0.0], [0.0, 0.0, 3.037]], "positions": [[0.167344, 1.969006, 0.0], [2.767448, 2.064473, 0.0], [0.076518, 5.918951, 0.0], [2.867691, 6.014418, 0.0], [0.176761, 9.868896, 0.0], [2.776865, 9.964363, 0.0], [4.290587, 0.047733, 1.5185], [1.599656, 3.902212, 1.5185], [4.19976, 3.997679, 1.5185], [-1.255551, 7.93569, 1.5185], [1.344553, 8.031157, 1.5185], [-1.346378, 11.885636, 1.5185], [3.004371, 4.057345, 0.0], [-0.060162, 7.876024, 0.0], [1.362733, 1.909339, 1.5185], [1.581476, 10.02403, 1.5185], [4.346929, 1.074003, 0.0], [-1.40272, 10.859366, 0.0], [0.020176, 4.892681, 1.5185], [2.924033, 7.040688, 1.5185]]}, "structure_after_relaxing_A": {"symbols": ["O", "O", "O", "O", "O", "O", "O", "O", "O", "O", "O", "O", "In", "Al", "Al", "Al", "Ga", "Ga", "Ga", "Ga"], "cell": [[5.79, 0.0, 0.0], [-2.845791, 11.933369, 0.0], [0.0, 0.0, 3.022105]], "positions": [[0.161648, 1.794958, -0.0], [2.673943, 1.900248, -0.0], [0.14448, 6.068286, 0.0], [2.919222, 6.204329, 0.0], [0.187159, 9.857999, -0.0], [2.715973, 9.954465, -0.0], [4.26565, -0.07098, 1.511052], [1.460451, 3.779613, 1.511052], [4.383364, 3.977913, 1.511052], [-1.143533, 7.99454, 1.511052], [1.336253, 8.132094, 1.511052], [-1.394857, 11.852549, 1.511052], [2.978129, 4.076707, 0.0], [0.004261, 7.948561, 0.0], [1.295653, 1.781348, 1.511052], [1.540155, 10.031874, 1.511052], [4.304867, 0.977028, -0.0], [-1.437656, 10.811824, -0.0], [0.067707, 5.015073, 1.511052], [2.979221, 7.245262, 1.511052]]}}], "superlattice": {"thicknesses_A": {"β-Al₀.₇₅In₀.₂₅GaO₃": 10.6, "β-In₀.₂₅Ga₁.₇₅O₃": 10.9}, "atoms_held": [2, 5, 9, 12, 16, 19, 22, 25, 29, 32, 36, 39, 44, 47, 50, 53, 58, 61, 64, 67, 71, 74, 78, 81, 85, 88, 93, 96, 100, 103, 107, 110, 113, 116, 121, 124, 127, 130, 135, 138], "structure_before_relaxing_A": {"symbols": ["O", "O", "O", "O", "O", "O", "O", "O", "O", "O", "O", "O", "O", "O", "O", "O", "O", "O", "O", "O", "O", "O", "O", "O", "O", "O", "O", "O", "O", "O", "O", "O", "O", "O", "O", "O", "O", "O", "O", "O", "O", "O", "In", "In", "In", "In", "Al", "Al", "Al", "Al", "Al", "Al", "Al", "Al", "Al", "Al", "Ga", "Ga", "Ga", "Ga", "Ga", "Ga", "Ga", "Ga", "Ga", "Ga", "Ga", "Ga", "Ga", "Ga", "O", "O", "O", "O", "O", "O", "O", "O", "O", "O", "O", "O", "O", "O", "O", "O", "O", "O", "O", "O", "O", "O", "O", "O", "O", "O", "O", "O", "O", "O", "O", "O", "O", "O", "O", "O", "O", "O", "O", "O", "O", "O", "In", "In", "In", "Ga", "Ga", "Ga", "Ga", "Ga", "Ga", "Ga", "Ga", "Ga", "Ga", "Ga", "Ga", "Ga", "Ga", "Ga", "Ga", "Ga", "Ga", "Ga", "Ga", "Ga", "Ga", "Ga", "Ga", "Ga"], "cell": [[5.79, 0.0, 0.0], [-2.845791, 11.933369, 0.0], [0.0, 0.0, 21.47439]], "positions": [[0.161648, 1.794958, 0.0], [0.161648, 1.794958, 3.022105], [0.161648, 1.794958, 6.04421], [0.161648, 1.794958, 9.066315], [2.673943, 1.900248, 3.022105], [2.673943, 1.900248, 6.04421], [2.673943, 1.900248, 9.066315], [0.14448, 6.068286, 0.0], [0.14448, 6.068286, 3.022105], [0.14448, 6.068286, 6.04421], [0.14448, 6.068286, 9.066315], [2.919222, 6.204329, 3.022105], [2.919222, 6.204329, 6.04421], [2.919222, 6.204329, 9.066315], [0.187159, 9.857999, 0.0], [0.187159, 9.857999, 3.022105], [0.187159, 9.857999, 6.04421], [0.187159, 9.857999, 9.066315], [2.715973, 9.954465, 3.022105], [2.715973, 9.954465, 6.04421], [2.715973, 9.954465, 9.066315], [1.419859, 11.862389, 1.511052], [1.419859, 11.862389, 4.533157], [1.419859, 11.862389, 7.555262], [1.460451, 3.779613, 1.511052], [1.460451, 3.779613, 4.533157], [1.460451, 3.779613, 7.555262], [1.460451, 3.779613, 10.577367], [4.383364, 3.977913, 1.511052], [4.383364, 3.977913, 4.533157], [4.383364, 3.977913, 7.555262], [-1.143533, 7.99454, 1.511052], [-1.143533, 7.99454, 4.533157], [-1.143533, 7.99454, 7.555262], [-1.143533, 7.99454, 10.577367], [1.336253, 8.132094, 1.511052], [1.336253, 8.132094, 4.533157], [1.336253, 8.132094, 7.555262], [-1.394857, 11.852549, 1.511052], [-1.394857, 11.852549, 4.533157], [-1.394857, 11.852549, 7.555262], [-1.394857, 11.852549, 10.577367], [2.978129, 4.076707, 0.0], [2.978129, 4.076707, 3.022105], [2.978129, 4.076707, 6.04421], [2.978129, 4.076707, 9.066315], [0.004261, 7.948561, 3.022105], [0.004261, 7.948561, 6.04421], [0.004261, 7.948561, 9.066315], [1.295653, 1.781348, 1.511052], [1.295653, 1.781348, 4.533157], [1.295653, 1.781348, 7.555262], [1.540155, 10.031874, 1.511052], [1.540155, 10.031874, 4.533157], [1.540155, 10.031874, 7.555262], [1.540155, 10.031874, 10.577367], [4.304867, 0.977028, 0.0], [4.304867, 0.977028, 3.022105], [4.304867, 0.977028, 6.04421], [4.304867, 0.977028, 9.066315], [-1.437656, 10.811824, 3.022105], [-1.437656, 10.811824, 6.04421], [-1.437656, 10.811824, 9.066315], [0.067707, 5.015073, 1.511052], [0.067707, 5.015073, 4.533157], [0.067707, 5.015073, 7.555262], [2.979221, 7.245262, 1.511052], [2.979221, 7.245262, 4.533157], [2.979221, 7.245262, 7.555262], [2.979221, 7.245262, 10.577367], [0.127015, 1.851336, 12.134085], [0.127015, 1.851336, 15.24752], [0.127015, 1.851336, 18.360955], [2.700373, 1.920582, 12.134085], [2.700373, 1.920582, 15.24752], [2.700373, 1.920582, 18.360955], [2.700373, 1.920582, -0.0], [0.121207, 5.982979, 12.134085], [0.121207, 5.982979, 15.24752], [0.121207, 5.982979, 18.360955], [2.917779, 6.195144, 12.134085], [2.917779, 6.195144, 15.24752], [2.917779, 6.195144, 18.360955], [2.917779, 6.195144, -0.0], [0.18041, 9.886095, 12.134085], [0.18041, 9.886095, 15.24752], [0.18041, 9.886095, 18.360955], [2.768353, 9.946341, 12.134085], [2.768353, 9.946341, 15.24752], [2.768353, 9.946341, 18.360955], [2.768353, 9.946341, -0.0], [4.282603, 0.005569, 10.577368], [4.282603, 0.005569, 13.690803], [4.282603, 0.005569, 16.804238], [4.282603, 0.005569, 19.917673], [1.505726, 3.837043, 13.690803], [1.505726, 3.837043, 16.804238], [1.505726, 3.837043, 19.917673], [4.364935, 3.972031, 10.577368], [4.364935, 3.972031, 13.690803], [4.364935, 3.972031, 16.804238], [4.364935, 3.972031, 19.917673], [-1.204676, 7.989321, 13.690803], [-1.204676, 7.989321, 16.804238], [-1.204676, 7.989321, 19.917673], [1.342751, 8.083759, 10.577368], [1.342751, 8.083759, 13.690803], [1.342751, 8.083759, 16.804238], [1.342751, 8.083759, 19.917673], [-1.394219, 11.82038, 13.690803], [-1.394219, 11.82038, 16.804238], [-1.394219, 11.82038, 19.917673], [2.998909, 4.07687, 12.134085], [2.998909, 4.07687, 15.24752], [2.998909, 4.07687, 18.360955], [-0.032932, 7.91905, 12.134085], [-0.032932, 7.91905, 15.24752], [-0.032932, 7.91905, 18.360955], [-0.032932, 7.91905, -0.0], [1.289533, 1.809584, 10.577368], [1.289533, 1.809584, 13.690803], [1.289533, 1.809584, 16.804238], [1.289533, 1.809584, 19.917673], [1.575054, 10.040787, 13.690803], [1.575054, 10.040787, 16.804238], [1.575054, 10.040787, 19.917673], [4.302573, 0.989665, 12.134085], [4.302573, 0.989665, 15.24752], [4.302573, 0.989665, 18.360955], [-1.419101, 10.837299, 12.134085], [-1.419101, 10.837299, 15.24752], [-1.419101, 10.837299, 18.360955], [-1.419101, 10.837299, -0.0], [0.059866, 4.989955, 10.577368], [0.059866, 4.989955, 13.690803], [0.059866, 4.989955, 16.804238], [0.059866, 4.989955, 19.917673], [2.95593, 7.179901, 13.690803], [2.95593, 7.179901, 16.804238], [2.95593, 7.179901, 19.917673]]}, "structure_after_relaxing_A": {"symbols": ["O", "O", "O", "O", "O", "O", "O", "O", "O", "O", "O", "O", "O", "O", "O", "O", "O", "O", "O", "O", "O", "O", "O", "O", "O", "O", "O", "O", "O", "O", "O", "O", "O", "O", "O", "O", "O", "O", "O", "O", "O", "O", "In", "In", "In", "In", "Al", "Al", "Al", "Al", "Al", "Al", "Al", "Al", "Al", "Al", "Ga", "Ga", "Ga", "Ga", "Ga", "Ga", "Ga", "Ga", "Ga", "Ga", "Ga", "Ga", "Ga", "Ga", "O", "O", "O", "O", "O", "O", "O", "O", "O", "O", "O", "O", "O", "O", "O", "O", "O", "O", "O", "O", "O", "O", "O", "O", "O", "O", "O", "O", "O", "O", "O", "O", "O", "O", "O", "O", "O", "O", "O", "O", "O", "O", "In", "In", "In", "Ga", "Ga", "Ga", "Ga", "Ga", "Ga", "Ga", "Ga", "Ga", "Ga", "Ga", "Ga", "Ga", "Ga", "Ga", "Ga", "Ga", "Ga", "Ga", "Ga", "Ga", "Ga", "Ga", "Ga", "Ga"], "cell": [[5.79, 0.0, 0.0], [-2.845791, 11.933369, 0.0], [0.0, 0.0, 21.47439]], "positions": [[0.144513, 1.820058, 0.037728], [0.162196, 1.803501, 3.026831], [0.161648, 1.794958, 6.04421], [0.130118, 1.815389, 9.016006], [2.675312, 1.898316, 3.028823], [2.673943, 1.900248, 6.04421], [2.68731, 1.907174, 9.020034], [0.132713, 5.995813, -0.036726], [0.140709, 6.05608, 3.013046], [0.14448, 6.068286, 6.04421], [0.137899, 6.063577, 9.081313], [2.911368, 6.191096, 3.028495], [2.919222, 6.204329, 6.04421], [2.914754, 6.195173, 9.076829], [0.1899, 9.894145, 0.03459], [0.188123, 9.862908, 3.029545], [0.187159, 9.857999, 6.04421], [0.186891, 9.860021, 9.06619], [2.716732, 9.966412, 3.033814], [2.715973, 9.954465, 6.04421], [2.706939, 9.969373, 9.063518], [1.426055, 11.86644, 1.509098], [1.419859, 11.862389, 4.533157], [1.41389, 11.855683, 7.550131], [1.471523, 3.778512, 1.501691], [1.460451, 3.779613, 4.533157], [1.467591, 3.786082, 7.560266], [1.489585, 3.838025, 10.609467], [4.371189, 3.973773, 1.495835], [4.383364, 3.977913, 4.533157], [4.383306, 3.993783, 7.556617], [-1.174979, 7.990734, 1.5677], [-1.143533, 7.99454, 4.533157], [-1.143557, 7.991414, 7.554062], [-1.173502, 7.990897, 10.53842], [1.346111, 8.131173, 1.560936], [1.336253, 8.132094, 4.533157], [1.338111, 8.127949, 7.55547], [-1.393809, 11.864261, 1.510823], [-1.394857, 11.852549, 4.533157], [-1.397402, 11.849762, 7.559574], [-1.394386, 11.81812, 10.600149], [2.983087, 4.075894, -0.030902], [2.98038, 4.072395, 3.019664], [2.978129, 4.076707, 6.04421], [2.992183, 4.074169, 9.079396], [0.009392, 7.943022, 3.036943], [0.004261, 7.948561, 6.04421], [0.008617, 7.946025, 9.058684], [1.308661, 1.789411, 1.526477], [1.295653, 1.781348, 4.533157], [1.304877, 1.782759, 7.539148], [1.541389, 10.033851, 1.532694], [1.540155, 10.031874, 4.533157], [1.540635, 10.029088, 7.551383], [1.539983, 10.033779, 10.575705], [4.301789, 0.985017, 0.001542], [4.309451, 0.977542, 3.023389], [4.304867, 0.977028, 6.04421], [4.295256, 0.960526, 9.063799], [-1.435025, 10.814174, 3.020293], [-1.437656, 10.811824, 6.04421], [-1.439347, 10.80209, 9.06851], [0.066314, 4.990208, 1.508146], [0.067707, 5.015073, 4.533157], [0.075098, 5.017435, 7.560454], [2.963062, 7.221708, 1.509932], [2.979221, 7.245262, 4.533157], [2.9812, 7.234914, 7.563403], [2.96194, 7.223748, 10.598897], [0.109728, 1.836833, 12.140064], [0.127015, 1.851336, 15.24752], [0.125669, 1.846952, 18.363373], [2.695654, 1.918506, 12.140141], [2.700373, 1.920582, 15.24752], [2.695985, 1.91537, 18.363331], [2.685895, 1.908786, 0.035743], [0.129421, 6.005962, 12.154378], [0.121207, 5.982979, 15.24752], [0.119055, 5.990193, 18.354042], [2.9255, 6.213553, 12.139314], [2.917779, 6.195144, 15.24752], [2.916764, 6.191264, 18.356718], [2.922343, 6.204902, -0.024407], [0.189001, 9.890599, 12.083926], [0.18041, 9.886095, 15.24752], [0.183905, 9.890253, 18.358069], [2.732582, 9.945381, 12.074459], [2.768353, 9.946341, 15.24752], [2.76866, 9.943877, 18.364188], [2.744033, 9.946332, 0.046987], [4.273077, -0.057735, 10.601399], [4.275033, -0.005239, 13.697406], [4.282603, 0.005569, 16.804238], [4.28228, 0.007134, 19.914352], [1.502177, 3.835419, 13.695973], [1.505726, 3.837043, 16.804238], [1.494306, 3.825491, 19.903903], [4.38028, 3.975912, 10.612821], [4.366486, 3.976765, 13.696979], [4.364935, 3.972031, 16.804238], [4.365972, 3.956872, 19.903493], [-1.208331, 8.014218, 13.68618], [-1.204676, 7.989321, 16.804238], [-1.20959, 8.014142, 19.912607], [1.345466, 8.134711, 10.544705], [1.342365, 8.092617, 13.687382], [1.342751, 8.083759, 16.804238], [1.34216, 8.096277, 19.914351], [-1.404098, 11.804664, 13.684416], [-1.394219, 11.82038, 16.804238], [-1.39919, 11.808513, 19.913613], [2.995178, 4.082876, 12.14898], [2.998909, 4.07687, 15.24752], [2.994691, 4.068736, 18.354544], [-0.035477, 7.933753, 12.122834], [-0.032932, 7.91905, 15.24752], [-0.031264, 7.928597, 18.359063], [-0.032584, 7.930467, -0.006817], [1.268896, 1.800662, 10.584705], [1.285314, 1.800221, 13.68532], [1.289533, 1.809584, 16.804238], [1.273579, 1.796657, 19.930977], [1.58173, 10.038111, 13.678002], [1.575054, 10.040787, 16.804238], [1.58425, 10.047297, 19.930397], [4.287055, 0.964765, 12.132678], [4.302573, 0.989665, 15.24752], [4.299231, 0.989236, 18.35871], [-1.437014, 10.812691, 12.132439], [-1.419101, 10.837299, 15.24752], [-1.417916, 10.832947, 18.355685], [-1.431196, 10.829522, -0.003806], [0.059881, 5.019027, 10.598508], [0.06141, 4.991527, 13.694171], [0.059866, 4.989955, 16.804238], [0.053389, 4.986369, 19.899503], [2.957765, 7.188491, 13.697702], [2.95593, 7.179901, 16.804238], [2.955769, 7.19052, 19.900094]]}}, "run_times": ["r²SCAN relaxation of a strained layer in the DFT code, 2 runs (20 atoms): 53 to 61 s each on 16 vCPUs (Intel Xeon).", "r²SCAN bands and permittivity of a strained layer in the DFT code, 2 runs (20 atoms): 98 to 137 s each on 16 vCPUs (AMD EPYC, Intel Xeon).", "r²SCAN, HSE06, dielectric-dependent hybrid and spin–orbit levels of a strained layer in the DFT code, 2 runs (20 atoms): 82 to 141 s each on 16 vCPUs (AMD EPYC).", "r²SCAN relaxation of the superlattice (140 atoms): 102 s on 16 vCPUs (AMD EPYC)."]}